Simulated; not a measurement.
{"formula": "YNiZn3", "space_group": "P2_1/m", "property": "optical response and colour of a metal", "method": {"name": "r²SCAN", "program": "dft", "known_error": "In our tests on 21 metals, its reflectance near 633 nm missed the measured one by 4 percentage points in the median, but by 19 to 28 in copper, TiN and AuAl₂, and in an earlier test by 38 in VN."}, "notes": ["The spectrum is that of independent particles, without local fields or spin–orbit coupling. The free electrons' damping isn't calculated, but taken as 0.1 eV. The transitions between bands are smeared by 0.1 eV, and their lifetimes, which would smooth peaks and dips, are left out.", "A reflectance is a flat surface's at normal incidence, and the colour is that of its mirror reflection in daylight. They and ε are means over polarisations. The film is free-standing and has that mean ε, and the sunlight is AM1.5G. The sphere is far smaller than the wavelength, and a value for a range is a mean over photon energy.", "The lowest plasmon is taken as the first energy at which ε₁ rises through zero with an ε₂ under 2, or under 5 if that zero is sharp. The strongest peak of energy loss can lie far higher. Over 8 eV ε₁ often grazes zero, so the plasmon can be many eV wide, and another zero could have counted. Its energy hasn't been tested against measurement."], "values": {"unscreened_plasma_energy_of_free_electrons_eV": 4.45, "least_unscreened_plasma_energy_over_polarisations_eV": 3.78, "polarisation_of_plasmon_and_onset": "in the direction in which the crystal conducts best", "lowest_plasmon_eV": 13.57, "interband_onset_eV": null, "reflectance_percent": {"450 nm": 57, "550 nm": 61, "633 nm": 67, "650 nm": 68}, "permittivity_at_633_nm": {"ε1": -11, "ε2": 14}, "interband_ε2": {"0.5 eV": 110, "0.75 eV": 65, "1 eV": 42, "1.25 eV": 30, "1.5 eV": 20, "2 eV": 13, "3 eV": 7.8, "5 eV": 6.7}, "plasmonic_quality_−ε1/ε2_at_633_nm": 0.77, "colour_CIELAB": {"L*": 83, "a*": 2, "b*": 5, "C*": 5}, "sunlight_absorbed_by_an_opaque_piece_percent": 31, "daylight_through_a_10_nm_film_percent": 31, "width_of_hyperbolic_range_eV": 0.0, "absorption_of_a_small_sphere_in_water_um2_per_um3": {"400 to 700 nm": 23, "700 to 1350 nm": 3.9}, "mean_interband_ε2_from_800_to_2500_nm": 48}, "structure": {"cell": {"a": 6.284, "b": 4.079, "c": 6.689, "beta": 103.03}, "sites": [["Y", "2e", 0.2043, 0.25, 0.1885], ["Ni", "2e", 0.4698, 0.25, 0.7428], ["Zn", "2e", 0.0836, 0.25, 0.6489], ["Zn", "2e", 0.6698, 0.25, 0.4707], ["Zn", "2e", 0.6665, 0.25, 0.0971]], "relaxed_in": "r²SCAN", "starting_structure": "a calculated one from the Alexandria database"}, "ground_state": {"method": "r²SCAN", "program": "dft", "energy_above_hull_meV_per_atom": 87, "magnetic_order": "none"}, "notes_on_the_results": {"notes": ["The free electrons' plasma energy is 4.45 eV (5.0 along b, 4.4 at 6° from a and 3.8 nearly perpendicular to the ab plane). The plasmon is given for light polarised in the direction in which the crystal conducts best. That polarisation's ε₁ first rises through zero at 3.76 eV, but with an ε₂ of 6.7 that is too damped to count as a plasmon. The lowest zero that is sharp, or has little loss, is the plasmon at 13.57 eV.", "For light polarised in the direction in which the crystal conducts best, the ε₂ of the transitions between bands is already over 1 at 0.3 eV, the lowest energy that is looked at, so no onset is given. A clear window, in which it stays under 1 just above the plasmon, is looked for only where the plasmon lies under 5 eV.", "At 633 nm, depending on the polarisation, the reflectance runs from 64 to 71%, a contrast of 6 points by the unrounded values.", "The absorption of a small sphere of it in water has no strong, clear peak between 0.5 and 5 eV, but rises to 73 μm² per μm³ by 5 eV. The sphere's plasmon needs ε₁ near −3.5 and a small ε₂.", "From 3.77 eV to 4.19 eV, ε₁ is negative for one polarisation and positive for another. But to count as hyperbolic it has to be larger in size than ε₂ in both, and no such range is 0.05 eV wide. Within that stretch it comes nearest at 3.96 eV, where ε is −2.4 + 6.9i at 26° from a and 1.2 + 7.5i along b."]}, "run_times": {"this_property": ["r²SCAN single point with independent-particle optics (10 atoms, 384 k-points, 192-point k-mesh for the optics, 138 bands, k·p interpolation between the k-points): 1.7 min on 16 vCPUs (Intel Xeon)."]}}